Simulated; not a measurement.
{"formula": "Y2CuInSe4", "space_group": "Cmcm", "property": "spin–orbit splittings at the band edges", "method": {"name": "r²SCAN with spin–orbit coupling", "program": "dft", "known_error": "In our tests on 11 semiconductors with no atom heavier than tellurium, r²SCAN's split-off energies were typically 5% under the measured ones (in Carrier and Wei, arXiv:cond-mat/0403409), while its gaps are usually too narrow, and its spin splittings have had only one test against measurement (Sakano et al., arXiv:1205.3005)."}, "notes": ["The bands, and so the gap, were made self-consistent with spin–orbit coupling, with no atom moved.", "The crystal has an inversion, which with time reversal keeps every level twofold, so no band's spins are split.", "Coordinates of k are in the reciprocal axes of the conventional cell.", "The remaining notes are on the crystal's structure and ground state.", "r²SCAN+rVV10 puts Cu's and Ag's filled d levels too high, so such a compound's gap is typically 0.6 to 1.1 eV too narrow, and can close."], "values": {"r²SCAN_gap_without_the_coupling_eV": 0.68, "r²SCAN_gap_with_the_coupling_eV": 0.67, "valence_top_at": "Γ", "conduction_bottom_at": "zone-boundary point k = (0, 1, 0)", "valence_spin_splitting_meV": 0, "valence_spin_splitting_coefficient_α_eV_Å": 0, "conduction_spin_splitting_meV": 0, "conduction_spin_splitting_coefficient_α_eV_Å": 0}, "structure": {"cell": {"a": 4.062, "b": 13.882, "c": 14.189}, "sites": [["Y", "8f", 0, 0.3654, 0.0642], ["Cu", "4c", 0, 0.8392, 0.25], ["In", "4c", 0, 0.1102, 0.25], ["Se", "4a", 0, 0, 0], ["Se", "4c", 0, 0.4378, 0.25], ["Se", "8f", 0, 0.2676, 0.6138]], "relaxed_in": "r²SCAN+rVV10", "starting_structure": "a calculated one from the Alexandria database"}, "ground_state": {"method": "r²SCAN+rVV10", "program": "dft", "energy_above_hull_meV_per_atom": 56, "magnetic_order": "none"}, "notes_on_the_results": {"notes": ["Without the coupling, neither edge is a threefold level that lies clear of the other bands, so no split-off energy is given."]}, "run_times": {"this_property": ["r²SCAN single point, 2 runs (16 atoms): 15 s (24 k-points) and 28 s (96 k-points) on 4 vCPUs (AMD EPYC).", "r²SCAN single point with band energies (16 atoms, 80 k-points, bands at 84 k-points): 19 s on 16 vCPUs (AMD EPYC).", "r²SCAN single point with band energies (16 atoms, 80 k-points, bands at 15 k-points): 35 s on 4 vCPUs (AMD EPYC).", "r²SCAN+SOC single point with band energies (16 atoms, 48 k-points, with a search for the band edges over many further k-points): 28 s on 16 vCPUs (AMD EPYC).", "Together these used 18 vCPU-minutes."]}}